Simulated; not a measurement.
{"formula": "Tl2MnBr4Cl", "space_group": "P4/mmm", "property": "orbital make-up of the electronic states", "method": {"name": "r²SCAN+U+rVV10 (U = 1.7 eV on Mn), with Löwdin's projections of the states", "program": "our DFT code", "known_error": "In our tests on eleven compounds of Cr to Ni, VASP's U, which acts on other orbitals than our DFT code's, gave the d states 1 to 9 points more of the valence edge, in one made the lowest empty state another band's, and moved the d states' centre up by up to 0.4 eV and the anion's p down by up to 0.6 in the five where those were compared, while another choice of orbitals often changes a share by 10 to 60% of itself."}, "notes": ["Our DFT code projects the states on free atoms' orbitals, made orthogonal by Löwdin's method, and our own script averages over energy, so counts and shares are approximate.", "A shell's centre is the mean energy of the middle 80% of its filled states, over all its element's atoms, and its marks are the means around their 10% and 90% points. Its count includes its share of the bonds, so a formally empty shell has one too.", "Energies are from the Fermi level, and states are counted down to −12 eV, or −17 for Tl 6s, Tl 6p, Br 4p and Cl 3p. A shell may have gaps between its marks, so its centre is a mean and needn't be a level. Weight in a distant band can pull a mark far out, and the centre too.", "The U lowers the filled states of the shell that it acts on and raises the empty ones, so these figures depend on its size.", "Densities of states are of both spins, and are converged to about 5%, except beside narrow peaks and in dips. Those at the Fermi level are averaged over about 0.1 eV, so beside a steep edge they take in its tail.", "The rest of the states lies in shells that aren't named, such as most elements' outer s, or in no orbital, as between the atoms. Most metals' empty p shells aren't projected on, so their neighbours' counts and shares take in part of that weight.", "These states are calculated without spin–orbit coupling, which would split Br 4p and Tl 6p.", "The remaining notes are on the crystal's structure and ground state.", "r²SCAN+U+rVV10 can choose the wrong magnetic order, or give one to a crystal that really has none."], "caution": "The crystal's structure or ground state is in some doubt; see the notes after the results.", "values": {"filled_shells": {"Tl 6s": {"electrons_per_atom": 2.0, "centre_eV": -3.75, "lower_mark_eV": -5.0, "upper_mark_eV": -1.0}, "Tl 6p": {"electrons_per_atom": 0.8, "centre_eV": null, "lower_mark_eV": null, "upper_mark_eV": -1.3}, "Mn 3d": {"electrons_per_atom": 5.1, "centre_eV": -4.05, "lower_mark_eV": -5.1, "upper_mark_eV": -1.9}, "Br 4p": {"electrons_per_atom": 5.4, "centre_eV": -1.95, "lower_mark_eV": -4.0, "upper_mark_eV": -0.8}, "Cl 3p": {"electrons_per_atom": 5.5, "centre_eV": -3.12, "lower_mark_eV": -5.2, "upper_mark_eV": -1.3}}, "states_at_the_fermi_level_per_eV_per_atom": 0.16, "mean_states_per_eV_per_atom_in_ranges_from_the_fermi_level": {"−1.5 to 0 eV": 0.91, "−0.3 to 0 eV": 0.13, "0 to 0.3 eV": 0.22, "0 to 1.5 eV": 0.083}, "shares_at_the_fermi_level_percent": {"Br 4p": 57, "Mn 3d": 26, "Cl 3p": 14, "Tl 6p": 1, "the rest": 2}, "states_at_the_fermi_level_per_eV_per_atom_of_its_element": {"Tl 6s": 0.002, "Tl 6p": 0.004, "Mn 3d": 0.33, "Br 4p": 0.18, "Cl 3p": 0.17}}, "structure": {"cell": {"a": 7.182, "c": 4.828}, "sites": [["Tl", "2e", 0, 0.5, 0.5], ["Mn", "1a", 0, 0, 0], ["Br", "4j", 0.25, 0.25, 0], ["Cl", "1b", 0, 0, 0.5]], "relaxed_in": "r²SCAN+U+rVV10 (U = 1.7 eV on Mn)", "starting_structure": "a calculated one, made by putting other elements into a structure from the Materials Project or the Crystallography Open Database and relaxing it with the learned potential PET-OMat"}, "ground_state": {"method": "r²SCAN+U+rVV10", "program": "our DFT code", "energy_above_hull_meV_per_atom": 77, "magnetic_order": "ferromagnetic"}, "notes_on_the_results": {"notes": ["Part of Tl 6p lies far down, among the s bands, which pull its lower mark down to −14.6 eV, and can pull its centre too, which comes out at −4.62 eV, so neither is given as a value.", "Within 1.5 eV of the Fermi level the density of states, per eV and atom and averaged over about 0.1 eV, is highest (1.79) at −0.85 eV. It stays above half of that from −2.48 to −0.68 eV, which reaches beyond those 1.5 eV. Within 1.5 eV of the Fermi level it is lowest (0.000) at the upper end of that range.", "The remaining notes are on the crystal's structure and ground state.", "The Mn ions lie on a symmetry axis and, by a rough count from the net moment, may have their d level partly filled, and no run started from a Jahn–Teller distortion that alternates from ion to ion. So r²SCAN+U+rVV10 could have missed a gap that needs such a distortion, or an order of the orbitals or charges.", "The electrons with a U may settle in several states, and this is the lowest that a search found in this cell.", "The crystal comes out as a metal with its U, which suits insulators: a U favours moments, and an order of charges or orbitals that would open a gap can be missed."]}, "run_times": {"this_property": ["Our DFT code, r²SCAN+U+rVV10 single point with density of states (8 atoms, 200 k-points, 1,134-point k-mesh for the density of states, spin-polarised): 52 s on 16 vCPUs (Intel Xeon)."]}}